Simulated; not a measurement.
{"series": "Responses to fields and strains: ZrO2 with 2 Ti on cation sites, in a cell of 32 formula units, as a (001) film", "what_changes": "the strain", "about": "These values are gathered from the members' own records, and the series may have further members that aren't given here. A pair of members is compared in the methods that have both. The methods disagree on it if two put it in opposite orders, each by more than any stated margin, and it's otherwise too close to tell if one is within that margin. Signs are counted likewise. A percentage is null where the mean size is within the margin. Agreement between methods doesn't show that they're right.", "quantities": [{"quantity": "the polar phase's static permittivity normal to the film", "methods_and_checks": ["DFT, for one domain at 0 K, from structures that the learned potential PET-MAD proposed. Each functional has its own relaxations. Against measurements, the static permittivity of stress-free cells in r²SCAN+rVV10 had errors of −31 to +145% (8 values) in HfO2 and its alloys and −11 to +27% (6 values) in ZrO2 and its alloys."], "members": [{"member": "-3%", "r²SCAN+rVV10": 27.4, "r²SCAN": 28.2, "PBEsol": 27.8, "LDA": 26.1}, {"member": "-2%", "r²SCAN+rVV10": 27.7, "r²SCAN": 29.0, "PBEsol": 28.2, "LDA": 26.2}, {"member": "-1%", "r²SCAN+rVV10": 28.7, "r²SCAN": 30.7, "PBEsol": 29.1, "LDA": 26.7}, {"member": "0%", "r²SCAN+rVV10": 30.6, "r²SCAN": 31.6, "PBEsol": 31.0, "LDA": 27.6}, {"member": "1%", "r²SCAN+rVV10": 31.0, "r²SCAN": 32.1, "PBEsol": 31.9, "LDA": 29.5}, {"member": "2%", "r²SCAN+rVV10": 31.8, "r²SCAN": 34.0, "PBEsol": 32.7, "LDA": 30.2}, {"member": "3%", "r²SCAN+rVV10": 34.4, "PBEsol": 36.0, "LDA": 31.1}], "agreement": {"margin": 0.3, "all methods": {"on_each_member's_sign": {"agree": 7, "disagree": 0}, "on_each_pair's_order": {"agree": 20, "disagree": 0, "too_close_to_tell": 1}}, "PBEsol against r²SCAN+rVV10": {"on_each_member's_sign": {"agree": 7, "disagree": 0}, "on_each_pair's_order": {"agree": 20, "disagree": 0, "too_close_to_tell": 1}, "mean_difference": 0.729, "mean_absolute_difference_as_percent_of_the_mean_size": 2.4, "mean_absolute_difference_in_changes_between_members_as_percent_of_their_mean_size": 16.2}, "LDA against r²SCAN+rVV10": {"on_each_member's_sign": {"agree": 7, "disagree": 0}, "on_each_pair's_order": {"agree": 20, "disagree": 0, "too_close_to_tell": 1}, "mean_difference": -2.03, "mean_absolute_difference_as_percent_of_the_mean_size": 6.7, "mean_absolute_difference_in_changes_between_members_as_percent_of_their_mean_size": 30.2}, "r²SCAN against r²SCAN+rVV10": {"on_each_member's_sign": {"agree": 6, "disagree": 0}, "on_each_pair's_order": {"agree": 14, "disagree": 0, "too_close_to_tell": 1}, "mean_difference": 1.4, "mean_absolute_difference_as_percent_of_the_mean_size": 4.7, "mean_absolute_difference_in_changes_between_members_as_percent_of_their_mean_size": 30.2}}}, {"quantity": "the polar phase's e33, in C/m²", "methods_and_checks": ["DFT, for one domain at 0 K, from structures that the learned potential PET-MAD proposed. Each functional has its own relaxations. Signs are for an axis along the polarisation, as counted from the fluorite structure. This quantity wasn't checked against measurements in HfO2 or ZrO2."], "members": [{"member": "-3%", "r²SCAN+rVV10": -0.52, "r²SCAN": -0.35, "PBEsol": -0.44, "LDA": -0.77}, {"member": "-2%", "r²SCAN+rVV10": -1.02, "r²SCAN": -0.93, "PBEsol": -0.91, "LDA": -1.17}, {"member": "-1%", "r²SCAN+rVV10": -1.53, "r²SCAN": -1.6, "PBEsol": -1.38, "LDA": -1.54}, {"member": "0%", "r²SCAN+rVV10": -2.17, "r²SCAN": -1.94, "PBEsol": -1.98, "LDA": -1.94}, {"member": "1%", "r²SCAN+rVV10": -2.24, "r²SCAN": -1.95, "PBEsol": -2.15, "LDA": -2.49}, {"member": "2%", "r²SCAN+rVV10": -2.28, "r²SCAN": -2.24, "PBEsol": -2.18, "LDA": -2.52}, {"member": "3%", "r²SCAN+rVV10": -2.59, "PBEsol": -2.59, "LDA": -2.54}], "agreement": {"margin": 0.015, "all methods": {"on_each_member's_sign": {"agree": 7, "disagree": 0}, "on_each_pair's_order": {"agree": 20, "disagree": 0, "too_close_to_tell": 1}}, "PBEsol against r²SCAN+rVV10": {"on_each_member's_sign": {"agree": 7, "disagree": 0}, "on_each_pair's_order": {"agree": 21, "disagree": 0}, "mean_difference": 0.103, "mean_absolute_difference_as_percent_of_the_mean_size": 5.8, "mean_absolute_difference_in_changes_between_members_as_percent_of_their_mean_size": 7.7}, "LDA against r²SCAN+rVV10": {"on_each_member's_sign": {"agree": 7, "disagree": 0}, "on_each_pair's_order": {"agree": 21, "disagree": 0}, "mean_difference": -0.0886, "mean_absolute_difference_as_percent_of_the_mean_size": 9.6, "mean_absolute_difference_in_changes_between_members_as_percent_of_their_mean_size": 24.0}, "r²SCAN against r²SCAN+rVV10": {"on_each_member's_sign": {"agree": 6, "disagree": 0}, "on_each_pair's_order": {"agree": 14, "disagree": 0, "too_close_to_tell": 1}, "mean_difference": 0.125, "mean_absolute_difference_as_percent_of_the_mean_size": 9.1, "mean_absolute_difference_in_changes_between_members_as_percent_of_their_mean_size": 18.7}}}, {"quantity": "the polar phase's d33 with its plane clamped, in pm/V", "methods_and_checks": ["DFT, for one domain at 0 K, from structures that the learned potential PET-MAD proposed. Each functional has its own relaxations. Signs are for an axis along the polarisation, as counted from the fluorite structure. This quantity wasn't checked against measurements in HfO2 or ZrO2."], "members": [{"member": "-3%", "r²SCAN+rVV10": -1.27, "r²SCAN": -0.86, "PBEsol": -1.09, "LDA": -1.82}, {"member": "-2%", "r²SCAN+rVV10": -2.57, "r²SCAN": -2.33, "PBEsol": -2.35, "LDA": -2.89}, {"member": "-1%", "r²SCAN+rVV10": -4.02, "r²SCAN": -4.26, "PBEsol": -3.73, "LDA": -3.98}, {"member": "0%", "r²SCAN+rVV10": -6.11, "r²SCAN": -5.44, "PBEsol": -5.72, "LDA": -5.29}, {"member": "1%", "r²SCAN+rVV10": -6.46, "r²SCAN": -5.49, "PBEsol": -6.48, "LDA": -7.39}, {"member": "2%", "note": "Its own record lists a doubt. The polar phase's softest strain has a modulus of 52 GPa in r²SCAN+rVV10, 33 GPa in r²SCAN, 50 GPa in PBEsol and 60 GPa in LDA, so the constants d that involve it are uncertain.", "r²SCAN+rVV10": -6.68, "r²SCAN": -6.75, "PBEsol": -6.63, "LDA": -7.7}, {"member": "3%", "note": "Its own record lists a doubt. The polar phase's softest strain has a modulus of 15 GPa in r²SCAN+rVV10, 6 GPa in PBEsol and 47 GPa in LDA, so the constants d that involve it are uncertain.", "r²SCAN+rVV10": -11.01, "PBEsol": -20.75, "LDA": -7.91}], "agreement": {"margin": 0.05, "all methods": {"on_each_member's_sign": {"agree": 7, "disagree": 0}, "on_each_pair's_order": {"agree": 20, "disagree": 0, "too_close_to_tell": 1}}, "PBEsol against r²SCAN+rVV10": {"on_each_member's_sign": {"agree": 7, "disagree": 0}, "on_each_pair's_order": {"agree": 21, "disagree": 0}, "mean_difference": -1.23, "mean_absolute_difference_as_percent_of_the_mean_size": 28.6, "mean_absolute_difference_in_changes_between_members_as_percent_of_their_mean_size": 78.2}, "LDA against r²SCAN+rVV10": {"on_each_member's_sign": {"agree": 7, "disagree": 0}, "on_each_pair's_order": {"agree": 21, "disagree": 0}, "mean_difference": 0.163, "mean_absolute_difference_as_percent_of_the_mean_size": 17.8, "mean_absolute_difference_in_changes_between_members_as_percent_of_their_mean_size": 41.2}, "r²SCAN against r²SCAN+rVV10": {"on_each_member's_sign": {"agree": 6, "disagree": 0}, "on_each_pair's_order": {"agree": 14, "disagree": 0, "too_close_to_tell": 1}, "mean_difference": 0.33, "mean_absolute_difference_as_percent_of_the_mean_size": 9.6, "mean_absolute_difference_in_changes_between_members_as_percent_of_their_mean_size": 20.7}}}, {"quantity": "the tetragonal phase's static permittivity normal to the film, with its fourfold axis along the film's normal", "methods_and_checks": ["DFT, for one domain at 0 K, from structures that the learned potential PET-MAD proposed. Each functional has its own relaxations. Against measurements, the static permittivity of stress-free cells in r²SCAN+rVV10 had errors of −31 to +145% (8 values) in HfO2 and its alloys and −11 to +27% (6 values) in ZrO2 and its alloys."], "members": [{"member": "-3%", "r²SCAN+rVV10": 18.4, "r²SCAN": 18.2, "PBEsol": 19.8, "LDA": 20.9}, {"member": "-2%", "note": "In r²SCAN the tetragonal cell has distorted with the cell's own period, and only 73% of the Hf and Zr that could have eight bonds keep them. That can halve its permittivity. The other methods are in a less distorted form.", "r²SCAN+rVV10": 18.6, "PBEsol": 20.0, "LDA": 20.9}], "agreement": {"margin": 0.2, "all methods": {"on_each_member's_sign": {"agree": 2, "disagree": 0}, "on_each_pair's_order": {"agree": 0, "disagree": 0, "too_close_to_tell": 1}}, "PBEsol against r²SCAN+rVV10": {"on_each_member's_sign": {"agree": 2, "disagree": 0}, "on_each_pair's_order": {"agree": 0, "disagree": 0, "too_close_to_tell": 1}, "mean_difference": 1.4, "mean_absolute_difference_as_percent_of_the_mean_size": 7.6, "mean_absolute_difference_in_changes_between_members_as_percent_of_their_mean_size": 0.0}, "LDA against r²SCAN+rVV10": {"on_each_member's_sign": {"agree": 2, "disagree": 0}, "on_each_pair's_order": {"agree": 0, "disagree": 0, "too_close_to_tell": 1}, "mean_difference": 2.4, "mean_absolute_difference_as_percent_of_the_mean_size": 13.0, "mean_absolute_difference_in_changes_between_members_as_percent_of_their_mean_size": 100.0}}}, {"quantity": "the monoclinic phase's static permittivity normal to the film, with its long axis (when stress-free) along the film's normal and its twofold axis in the film's plane", "methods_and_checks": ["DFT, for one domain at 0 K, from structures that the learned potential PET-MAD proposed. Each functional has its own relaxations. Against measurements, the static permittivity of stress-free cells in r²SCAN+rVV10 had errors of −31 to +145% (8 values) in HfO2 and its alloys and −11 to +27% (6 values) in ZrO2 and its alloys."], "members": [{"member": "-3%", "r²SCAN+rVV10": 16.5, "r²SCAN": 16.7, "PBEsol": 16.9, "LDA": 16.1}, {"member": "-2%", "r²SCAN+rVV10": 16.6, "r²SCAN": 16.9, "PBEsol": 17.1, "LDA": 16.2}, {"member": "-1%", "r²SCAN+rVV10": 16.9, "r²SCAN": 17.2, "PBEsol": 17.4, "LDA": 16.4}, {"member": "0%", "r²SCAN+rVV10": 17.2, "r²SCAN": 17.7, "PBEsol": 17.8, "LDA": 16.7}, {"member": "1%", "r²SCAN+rVV10": 17.7, "r²SCAN": 18.3, "PBEsol": 18.3, "LDA": 17.1}], "agreement": {"margin": 0.2, "all methods": {"on_each_member's_sign": {"agree": 5, "disagree": 0}, "on_each_pair's_order": {"agree": 8, "disagree": 0, "too_close_to_tell": 2}}, "r²SCAN against r²SCAN+rVV10": {"on_each_member's_sign": {"agree": 5, "disagree": 0}, "on_each_pair's_order": {"agree": 9, "disagree": 0, "too_close_to_tell": 1}, "mean_difference": 0.38, "mean_absolute_difference_as_percent_of_the_mean_size": 2.2, "mean_absolute_difference_in_changes_between_members_as_percent_of_their_mean_size": 33.3}, "PBEsol against r²SCAN+rVV10": {"on_each_member's_sign": {"agree": 5, "disagree": 0}, "on_each_pair's_order": {"agree": 9, "disagree": 0, "too_close_to_tell": 1}, "mean_difference": 0.52, "mean_absolute_difference_as_percent_of_the_mean_size": 3.1, "mean_absolute_difference_in_changes_between_members_as_percent_of_their_mean_size": 16.7}, "LDA against r²SCAN+rVV10": {"on_each_member's_sign": {"agree": 5, "disagree": 0}, "on_each_pair's_order": {"agree": 8, "disagree": 0, "too_close_to_tell": 2}, "mean_difference": -0.48, "mean_absolute_difference_as_percent_of_the_mean_size": 2.8, "mean_absolute_difference_in_changes_between_members_as_percent_of_their_mean_size": 16.7}}}, {"quantity": "the tetragonal phase's static permittivity normal to the film, with its fourfold axis in the film's plane", "methods_and_checks": ["DFT, for one domain at 0 K, from structures that the learned potential PET-MAD proposed. Each functional has its own relaxations. Against measurements, the static permittivity of stress-free cells in r²SCAN+rVV10 had errors of −31 to +145% (8 values) in HfO2 and its alloys and −11 to +27% (6 values) in ZrO2 and its alloys."], "members": [{"member": "-1%", "r²SCAN+rVV10": 64.6, "r²SCAN": 73.7, "PBEsol": 69.9, "LDA": 52.8}, {"member": "0%", "r²SCAN+rVV10": 69.1, "r²SCAN": 74.8, "PBEsol": 72.0, "LDA": 61.8}, {"member": "1%", "note": "In r²SCAN+rVV10 the tetragonal cell has distorted with the cell's own period, and only 67% of the Hf and Zr that could have eight bonds keep them. That can halve its permittivity.", "r²SCAN+rVV10": 58.0, "LDA": 56.5}], "agreement": {"margin": 0.6, "all methods": {"on_each_member's_sign": {"agree": 3, "disagree": 0}, "on_each_pair's_order": {"agree": 2, "disagree": 1}}, "LDA against r²SCAN+rVV10": {"on_each_member's_sign": {"agree": 3, "disagree": 0}, "on_each_pair's_order": {"agree": 2, "disagree": 1}, "mean_difference": -6.87, "mean_absolute_difference_as_percent_of_the_mean_size": 10.7, "mean_absolute_difference_in_changes_between_members_as_percent_of_their_mean_size": 92.8}, "r²SCAN against r²SCAN+rVV10": {"on_each_member's_sign": {"agree": 2, "disagree": 0}, "on_each_pair's_order": {"agree": 1, "disagree": 0}, "mean_difference": 7.4, "mean_absolute_difference_as_percent_of_the_mean_size": 11.1, "mean_absolute_difference_in_changes_between_members_as_percent_of_their_mean_size": 75.6}, "PBEsol against r²SCAN+rVV10": {"on_each_member's_sign": {"agree": 2, "disagree": 0}, "on_each_pair's_order": {"agree": 1, "disagree": 0}, "mean_difference": 4.1, "mean_absolute_difference_as_percent_of_the_mean_size": 6.1, "mean_absolute_difference_in_changes_between_members_as_percent_of_their_mean_size": 53.3}}}, {"quantity": "the monoclinic phase's static permittivity normal to the film, with its long axis (when stress-free) in the film's plane and its twofold axis in the film's plane", "methods_and_checks": ["DFT, for one domain at 0 K, from structures that the learned potential PET-MAD proposed. Each functional has its own relaxations. Against measurements, the static permittivity of stress-free cells in r²SCAN+rVV10 had errors of −31 to +145% (8 values) in HfO2 and its alloys and −11 to +27% (6 values) in ZrO2 and its alloys."], "members": [{"member": "2%", "r²SCAN+rVV10": 24.5, "r²SCAN": 25.4, "PBEsol": 25.1, "LDA": 23.5}, {"member": "3%", "r²SCAN+rVV10": 24.4, "r²SCAN": 25.1, "PBEsol": 25.0, "LDA": 23.4}], "agreement": {"margin": 0.2, "all methods": {"on_each_member's_sign": {"agree": 2, "disagree": 0}, "on_each_pair's_order": {"agree": 0, "disagree": 0, "too_close_to_tell": 1}}, "r²SCAN against r²SCAN+rVV10": {"on_each_member's_sign": {"agree": 2, "disagree": 0}, "on_each_pair's_order": {"agree": 0, "disagree": 0, "too_close_to_tell": 1}, "mean_difference": 0.8, "mean_absolute_difference_as_percent_of_the_mean_size": 3.3, "mean_absolute_difference_in_changes_between_members_as_percent_of_their_mean_size": null}, "PBEsol against r²SCAN+rVV10": {"on_each_member's_sign": {"agree": 2, "disagree": 0}, "on_each_pair's_order": {"agree": 0, "disagree": 0, "too_close_to_tell": 1}, "mean_difference": 0.6, "mean_absolute_difference_as_percent_of_the_mean_size": 2.5, "mean_absolute_difference_in_changes_between_members_as_percent_of_their_mean_size": null}, "LDA against r²SCAN+rVV10": {"on_each_member's_sign": {"agree": 2, "disagree": 0}, "on_each_pair's_order": {"agree": 0, "disagree": 0, "too_close_to_tell": 1}, "mean_difference": -1.0, "mean_absolute_difference_as_percent_of_the_mean_size": 4.1, "mean_absolute_difference_in_changes_between_members_as_percent_of_their_mean_size": null}}}]}